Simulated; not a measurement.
{"formula": "Hf2Ta2AlC3", "space_group": "P6_3/mmc", "property": "electric field gradients and quadrupole couplings", "method": {"name": "r²SCAN", "program": "dft", "known_error": "In our tests on 74 crystals, 83 quadrupole couplings of various elements lay typically 10% from the measured ones, and within 25% four times in five, though small ones can be far off."}, "notes": ["The gradients are for atoms at rest. Vzz is the tensor's principal value of largest size. A coupling is the size of eQVzz/h, for the isotope's tabulated quadrupole moment Q (Stone, IAEA, INDC(NDS)-0833, 2021). A site's number counts its element's sites in the structure's order.", "Spin–orbit coupling is left out, which can move the gradients at and beside Hf and Ta. In our tests it moved some heavy elements' by next to nothing, and Bi's in Bi₂Se₃ by over half."], "caution": "Some of these results are doubtful; see the notes after them.", "structure": {"cell": {"a": 3.19, "c": 24.406}, "sites": [["Hf", "4f", "1/3", "2/3", 0.0547], ["Ta", "4e", 0, 0, 0.1607], ["Al", "2c", "1/3", "2/3", 0.25], ["C", "2a", 0, 0, 0], ["C", "4f", "1/3", "2/3", 0.6127]], "relaxed_in": "r²SCAN", "starting_structure": "a calculated one, made by putting other elements into a structure from the Materials Project or the Crystallography Open Database and relaxing it with the learned potential PET-OMat"}, "values": {"sites": {"Hf": {"Vzz_1e21_V_per_m2": 1.74, "asymmetry": 0.0, "isotope": "177Hf", "quadrupole_coupling_size_MHz": 142, "highest_NQR_line_MHz": 30.4}, "Ta": {"Vzz_1e21_V_per_m2": 8.53, "asymmetry": 0.0, "isotope": "181Ta", "quadrupole_coupling_size_MHz": 654, "highest_NQR_line_MHz": 140}, "Al": {"Vzz_1e21_V_per_m2": -4.2, "asymmetry": 0.0, "Vzz_axis": "along c", "isotope": "27Al", "quadrupole_coupling_size_MHz": 14.9, "highest_NQR_line_MHz": 4.46}, "C1": {"Vzz_1e21_V_per_m2": 0.32, "asymmetry": 0.0}, "C2": {"Vzz_1e21_V_per_m2": 0.05, "asymmetry": 0.0}}}, "ground_state": {"method": "r²SCAN", "program": "dft", "energy_above_hull_meV_per_atom": 8, "magnetic_order": "none"}, "notes_on_the_results": {"notes": ["By Löwdin's projections, Al's p orbital along the axis of Vzz holds 0.99 electrons, and the two across it 0.67 each on average. These counts move charge from anions to cations, so they compare only between sites with like neighbours, and to about 0.03 electron. In our tests such counts followed large changes of a gradient, but not always those of about 10%.", "At Hf, Ta, C1 and C2, a coarser mesh of k-points may change the gradient by up to a quarter, or by 0.04 × 10²¹ V/m² where it is small."]}, "run_times": {"this_property": ["r²SCAN single point with electric field gradients (16 atoms, 1,200 k-points): 12 s on 16 vCPUs (AMD EPYC).", "r²SCAN single point with electric field gradients (16 atoms, 512 k-points): 27 s on 4 vCPUs (AMD EPYC).", "r²SCAN single point (16 atoms, 512 k-points): 40 s on 4 vCPUs (AMD EPYC).", "Together these used 7.7 vCPU-minutes."]}}